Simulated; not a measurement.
{"formula": "In2Te3", "space_group": "Imm2", "property": "Seebeck coefficient against doping and temperature", "of": {"carriers": "electrons"}, "method": {"name": "Boltzmann equation at a constant relaxation time, on r²SCAN's bands with spin–orbit coupling and without rVV10", "program": "The DFT code and BoltzTraP2 26.3.1", "known_error": "In our tests on 18 doped crystals with gaps under 1 eV in r²SCAN, it missed 76 measured coefficients by 24 μV/K in the median, and nine in ten by under 100."}, "notes": ["BoltzTraP2 interpolated the bands from 337 k-points that symmetry leaves distinct, and misses further points near the edges by about 1 meV.", "The undoped values hang on the gap, and the coefficient above all on the assumption that electrons and holes have the same relaxation time. At 300 and 600 K they hold only for a perfect crystal, since a real one's defects can outnumber so few carriers. At 300 K the coefficient can be tens of μV/K off, since the sums count no state over 18 kT from the Fermi level.", "Each mass is that of one parabolic band with as many electrons and the same conductivity or Seebeck coefficient. Those are of the electrons alone, and count the undoped crystal's own among them.", "The values without an axis are for grains of all orientations side by side.", "While one sign of carrier conducts, the coefficient depends on how the relaxation time changes with energy, and not on its length. The second set of values has scattering in proportion to the density of states, which in doped crystals missed measurements by more, nearly always falling short, and sometimes had the wrong sign.", "Doping only moves the Fermi level in the static crystal's bands, which is crude at 10²¹ per cm³. Phonon drag and polarons are left out, and whether the crystal can be so doped or so heated isn't calculated.", "The remaining notes are on the crystal's structure and ground state.", "Without spin–orbit coupling, a narrow gap in r²SCAN+rVV10 of a compound of Sb, Te, Hg or Tl can be too wide as well as too narrow."], "caution": "Some of these results are doubtful; see the notes after them.", "values": {"net_doping_per_cm3": [1e+18, 1e+19, 1e+20, 1e+21], "seebeck_coefficient_microvolt_per_K": {"300 K": [-223, -96, -98, -43], "600 K": [-394, -246, -174, -79], "900 K": [-318, -365, -235, -108]}, "seebeck_coefficient_with_scattering_by_density_of_states_microvolt_per_K": {"300 K": [-165, -26, 23, -18], "600 K": [-265, -91, 23, -17], "900 K": [-287, -172, -25, -11]}, "seebeck_coefficient_by_axis_microvolt_per_K": {"a": {"300 K": [-222, -100, -102, -39], "600 K": [-399, -256, -174, -75], "900 K": [-200, -360, -233, -104]}, "b": {"300 K": [-221, -87, -90, -52], "600 K": [-379, -226, -175, -93], "900 K": [-483, -368, -243, -122]}, "c": {"300 K": [-224, -99, -98, -40], "600 K": [-399, -250, -174, -75], "900 K": [-384, -368, -233, -103]}}, "conductivity_over_relaxation_time_1e18_per_ohm_m_s": {"300 K": [0.22, 1.8, 11, 71], "600 K": [0.16, 1.4, 10, 68], "900 K": [0.28, 1.1, 8.8, 63]}, "conductivity_over_relaxation_time_by_axis_1e18_per_ohm_m_s": {"a": {"300 K": [0.26, 2.1, 15, 86], "600 K": [0.19, 1.7, 13, 82], "900 K": [0.39, 1.4, 11, 76]}, "b": {"300 K": [0.19, 1.5, 6.7, 55], "600 K": [0.13, 1.1, 6.6, 52], "900 K": [0.17, 0.79, 6.2, 49]}, "c": {"300 K": [0.22, 1.8, 12, 74], "600 K": [0.17, 1.5, 11, 69], "900 K": [0.26, 1.1, 9.1, 63]}}, "undoped_seebeck_coefficient_microvolt_per_K": {"300 K": -550, "600 K": -295, "900 K": -228}, "undoped_seebeck_coefficient_with_scattering_by_density_of_states_microvolt_per_K": {"300 K": -917, "600 K": -452, "900 K": -303}, "undoped_seebeck_coefficient_by_axis_microvolt_per_K": {"a": {"300 K": -235, "600 K": -106, "900 K": -68}, "b": {"300 K": -981, "600 K": -570, "900 K": -504}, "c": {"300 K": -705, "600 K": -402, "900 K": -328}}, "undoped_conductivity_over_relaxation_time_1e18_per_ohm_m_s": {"300 K": 3.1e-05, "600 K": 0.02, "900 K": 0.23}, "undoped_conductivity_over_relaxation_time_by_axis_1e18_per_ohm_m_s": {"a": {"300 K": 4.3e-05, "600 K": 0.028, "900 K": 0.35}, "b": {"300 K": 2.1e-05, "600 K": 0.012, "900 K": 0.13}, "c": {"300 K": 2.8e-05, "600 K": 0.018, "900 K": 0.21}}, "undoped_carriers_of_each_sign_per_cm3": {"300 K": 110000000000000.0, "600 K": 9.4e+16, "900 K": 1.5e+18}, "fermi_level_above_the_conduction_band_bottom_eV": {"300 K": [0.01, 0.12, 0.26, 0.46], "600 K": [-0.07, 0.06, 0.22, 0.45], "900 K": [-0.16, -0.04, 0.16, 0.43]}, "conductivity_mass_in_electron_masses": {"300 K": [0.13, 0.16, 0.25, 0.4], "600 K": [0.17, 0.2, 0.28, 0.42], "900 K": [0.26, 0.27, 0.32, 0.45]}, "seebeck_mass_in_electron_masses": {"300 K": [0.12, 0.16, 0.76, 1.4], "600 K": [0.24, 0.33, 0.82, 1.4], "900 K": [0.56, 0.62, 0.93, 1.3]}, "highest_power_factor_over_relaxation_time_1e10_W_per_m_K2_s": {"300 K": 15, "600 K": 47, "900 K": 78}, "doping_at_that_power_factor_per_cm3": {"300 K": 5e+20, "600 K": 6e+20, "900 K": 6e+20}, "seebeck_coefficient_at_that_power_factor_microvolt_per_K": {"300 K": -59, "600 K": -104, "900 K": -134}, "with_a_coefficient_of_at_least_100_microvolt_per_K": {"highest_power_factor_over_relaxation_time_1e10_W_per_m_K2_s": {"300 K": 10}, "doping_at_that_power_factor_per_cm3": {"300 K": 9e+19}, "seebeck_coefficient_at_that_power_factor_microvolt_per_K": {"300 K": -100}}, "gap_of_these_bands_eV": 0.55}, "structure": {"cell": {"a": 4.377, "b": 13.178, "c": 6.247}, "sites": [["In", "4d", 0, 0.16, 0], ["Te", "2a", 0, 0, 0.2784], ["Te", "4d", 0, 0.3502, 0.2085]], "relaxed_in": "r²SCAN+rVV10", "starting_structure": "a calculated one from the Materials Project"}, "ground_state": {"method": "r²SCAN+rVV10", "program": "dft", "energy_above_hull_meV_per_atom": 9, "magnetic_order": "none"}, "notes_on_the_results": {"notes": ["The undoped crystal's own electrons and holes change the coefficient by 10 μV/K or more up to 10¹⁹ per cm³ at 900 K, and the second set's often at heavier doping and lower temperature too. Those values hang on the gap, and on giving electrons and holes the same relaxation time. r²SCAN usually makes a gap too narrow. HSE06 gives these bands a gap of 0.86 eV.", "The bands have a gap of 0.55 eV, against a gap of 0.58 eV without spin–orbit coupling.", "Within 0.3 eV of their bottom, the conduction bands have minima at Γ (one valley), at a point near k = (0, 0.81, 0.4) (4 valleys, in one spin–orbit branch, 0.21 eV higher), at a point near k = (0, 1, 0.37) (2 valleys, in one spin–orbit branch, 0.23 eV higher) and at the zone-boundary point k = (0.5, 0, 0.5) (2 valleys, 0.28 eV higher). Here k is in the reciprocal axes of the conventional cell. Valleys with a barrier of under 15 meV between them count as one. Where the coupling parts the spins, a valley that is named for a point may lie beside it.", "The highest power factor is sought among the dopings of 10¹⁷ to 10²¹ per cm³ that give the coefficient the carriers' own sign, and leave the Fermi level within 0.5 eV of the gap. At 300 K its coefficient is under 100 μV/K in size, so the carriers' own conduction of heat would leave a poor thermoelectric.", "The remaining notes are on the crystal's structure and ground state.", "The crystal lies 9 meV per atom above another structure of this formula, one from our own calculations in space group Cc."]}, "run_times": {"this_property": ["r²SCAN single point, 2 runs (5 atoms): 4 s (48 k-points) and 10 s (192 k-points) on 4 vCPUs (AMD EPYC).", "r²SCAN single point with band energies, 2 runs (5 atoms, 135 k-points): 8 s (bands at 15 k-points) and 11 s (bands at 110 k-points) on 4 vCPUs (AMD EPYC).", "r²SCAN+SOC single point with band energies, 4 runs (5 atoms, 120 k-points): from 13 s (bands at 55 k-points) to 27 s (bands at 160 k-points) on 16 vCPUs (AMD EPYC), summing to 74 s.", "BoltzTraP2, band interpolation and Boltzmann transport (5 atoms, 10 bands, 337 irreducible k-points): 12 s on 4 vCPUs (Intel Xeon).", "BoltzTraP2, band interpolation and search for valleys (5 atoms, 10 bands, 337 irreducible k-points): 8 s on 4 vCPUs (Intel Xeon).", "Together these used 23 vCPU-minutes."]}}